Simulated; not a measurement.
{"formula": "Ba2CuMgMn2F14", "space_group": "P-1", "property": "band gap and magnetic moments under pressure", "method": {"name": "r²SCAN+U (U = 1.7 eV on Mn), from cells of slightly less and more volume with the shape and atoms relaxed, at 0 K", "program": "dft", "known_error": "In our tests of r²SCAN on nine mostly stiff crystals without moments, the gap's dE/d ln V was on average 1.0 eV from the measured one and its dE/dP 7 meV per GPa, though a soft crystal's error per GPa can be many times that, and those tests say nothing of a magnet's slopes."}, "notes": ["The remaining notes are on the crystal's structure and ground state.", "r²SCAN+U can choose the wrong magnetic order, or give one to a crystal that really has none."], "caution": "The crystal's structure or ground state is in some doubt; see the notes after the results.", "values": {"gap_slope_with_pressure_meV_per_GPa": -19.4, "gap_slope_with_log_volume_eV": 1.07, "least_direct_gap_slope_with_log_volume_eV": 1.07, "log_moment_slope_with_log_volume": 0.04, "hydrostatic_bulk_modulus_GPa": 55.2}, "structure": {"cell": {"a": 5.259, "b": 7.296, "c": 14.598, "alpha": 86.81, "beta": 89.84, "gamma": 70.61}, "sites": [["Ba", "2i", 0.2419, 0.3715, 0.3734], ["Ba", "2i", 0.3777, 0.3629, 0.8773], ["Cu", "1a", 0, 0, 0], ["Cu", "1b", 0, 0, 0.5], ["Mg", "2i", 0.0328, 0.0304, 0.7503], ["Mn", "2i", 0.3689, 0.2403, 0.1278], ["Mn", "2i", 0.3936, 0.2321, 0.6244], ["F", "2i", 0.025, 0.0813, 0.374], ["F", "2i", 0.0924, 0.2729, 0.5443], ["F", "2i", 0.0966, 0.205, 0.2089], ["F", "2i", 0.0992, 0.3007, 0.729], ["F", "2i", 0.1131, 0.8875, 0.122], ["F", "2i", 0.1497, 0.4839, 0.0908], ["F", "2i", 0.2352, 0.1438, 0.012], ["F", "2i", 0.3423, 0.7784, 0.2865], ["F", "2i", 0.3428, 0.4909, 0.5986], ["F", "2i", 0.3666, 0.7134, 0.9529], ["F", "2i", 0.3708, 0.8367, 0.4909], ["F", "2i", 0.384, 0.995, 0.8341], ["F", "2i", 0.4065, 0.9844, 0.6586], ["F", "2i", 0.4785, 0.6377, 0.7725]], "relaxed_in": "r²SCAN+U (U = 1.7 eV on Mn)", "starting_structure": "a calculated one from the Materials Project"}, "ground_state": {"method": "r²SCAN+U", "program": "dft", "energy_above_hull_meV_per_atom": 26, "band_gap_eV": 1.55, "magnetic_order": "ferrimagnetic", "kind_of_order_is_decided_in_this_method": false}, "notes_on_the_results": {"notes": ["With 2% less and more volume (steps of 0.02 in ln V), and the shape and atoms relaxed, in the same magnetic order, the pressure changes by +1.21 and −1.00 GPa, which is a bulk modulus of 55.2 GPa. Each 1% of volume changes a by 0.31%, b by 0.35% and c by 0.25%, and the angles too.", "The r²SCAN+U gap changes by −25 meV when squeezed and by +18 meV when stretched, so dE/d ln V is 1.07 eV and dE/dP is −19.4 meV per GPa.", "The gap stays direct, so the least direct gap has nearly the same slope.", "The integral of the spin density's size, which is 0.46 μB per atom, changes by −0.07% when squeezed and by +0.07% when stretched, so d ln m/d ln V is 0.04. The net moment doesn't change.", "The remaining notes are on the crystal's structure and ground state.", "The crystal's relaxation began in space group P1 with 40 atoms in the primitive cell, and ended within 0.03 Å of the higher symmetry of space group P-1.", "The magnetic order is undecided, since the lowest states are too close to rank with confidence.", "The crystal has moments on Cu, which has no U, and in our tests on such compounds the gap in r²SCAN+U was typically a third of HSE06's."]}, "run_times": {"this_property": ["r²SCAN+U relaxation in a fixed cell, 9 runs (40 atoms, 84 k-points, spin-polarised): from 4.6 min (1 step) to 27 min (8 steps) on 16 vCPUs, summing to 1.8 h.", "r²SCAN+U single point with band energies, 3 runs (40 atoms, 84 k-points, spin-polarised): from 1.8 min (bands at 56 k-points) to 8.2 min (bands at 57 k-points) on 16 vCPUs, summing to 16 min.", "Together these used 34 vCPU-hours."]}}